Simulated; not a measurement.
{"formula": "Ca2Pt3Zn", "space_group": "R-3m", "property": "relaxed structure and formation energy", "method": {"name": "r²SCAN", "program": "our DFT code", "known_error": "On alloys and other crystals with few anions or none in our tests, it missed measured formation enthalpies by 0.05 eV per atom and volumes by 1.5% on average. Its competing phases and elements may have used any of our builds. Put on one zero, their energies agreed within 0.13 meV per atom in nine of ten, but about one magnetic run in fifty ended in another state."}, "notes": ["A learned potential took the relaxation's first steps, and DFT finished it. No distortion of lower symmetry was looked for, except any that an order of spins or orbitals brings, so the crystal may be unstable against one.", "The values with spin–orbit coupling rest on a further run, with no atom moved. All the others leave it out. In our tests on six compounds, our DFT code and VASP differed by 0.01 eV per atom on average in the coupling's effect on the formation energy.", "The hull is built from a list of measured and predicted phases of these elements, in the same method. Most of those were relaxed by a learned potential and then loosely by DFT, which in a few left the potential's cell as it was.", "In our tests the cohesive energies of 22 transition metals missed by 0.4 eV per atom on average, and a compound carries its elements' errors in proportion.", "The states at the Fermi level are averaged over about 0.1 eV.", "The formation energy is relative to fcc Ca, fcc Pt and hcp Zn.", "Our list of phases has no other structure of this formula, so none was compared."], "structure": {"cell": {"a": 5.56, "c": 12.343}, "sites": [["Ca", "6c", 0, 0, 0.3746], ["Pt", "9d", 0.5, 0, 0.5], ["Zn", "3a", 0, 0, 0]], "relaxed_in": "r²SCAN", "before_relaxation": {"source": "a calculated one from the Alexandria database", "space_group": "R-3m", "cell": {"a": 5.598, "c": 12.503}, "sites": [["Ca", "6c", 0, 0, 0.3747], ["Pt", "9d", 0.5, 0, 0.5], ["Zn", "3a", 0, 0, 0]]}}, "values": {"formation_energy_eV_per_atom": -0.984, "energy_above_hull_meV_per_atom": 0, "cohesive_energy_eV_per_atom": 4.76, "band_gap_eV": 0.0, "states_at_fermi_level_per_eV_per_atom": 0.29, "unenhanced_sommerfeld_coefficient_mJ_per_K2_per_mol_of_atoms": 0.69, "density_g_per_cm3": 11.02, "volume_Å3_per_atom": 18.36, "magnetic_order": "none", "formation_energy_with_spin_orbit_eV_per_atom": -0.956, "band_gap_with_spin_orbit_eV": 0.0, "states_at_fermi_level_with_spin_orbit_per_eV_per_atom": 0.29, "dimensions_of_bonding": 3, "is_polar": false, "nearest_neighbours_Å": {"Pt–Zn": 2.61, "Ca–Pt": 3.03}, "neighbours": {"Ca": "9 Pt (3 at 3.03 and 6 at 3.18 Å), 4 Ca (1 at 3.10 and 3 at 3.37 Å) and 3 Zn at 3.25 Å", "Pt": "2 Zn at 2.61 Å, 4 Pt at 2.78 Å and 6 Ca (2 at 3.03 and 4 at 3.18 Å) [icosahedron]", "Zn": "6 Pt at 2.61 Å and 6 Ca at 3.25 Å [icosahedron]"}, "lowest_mixture_of_other_formulas": [{"formula": "Ca2Pt2Zn", "space_group": "Immm", "share_of_atoms": 0.417, "formation_energy_eV_per_atom": -0.952, "structure_is_by_analogy": true}, {"formula": "CaPt2Zn", "space_group": "R-3m", "share_of_atoms": 0.333, "formation_energy_eV_per_atom": -0.917, "structure_is_by_analogy": true}, {"formula": "CaPt2", "space_group": "Fd-3m", "share_of_atoms": 0.25, "formation_energy_eV_per_atom": -1.024, "structure_is_from": "the Materials Project"}], "energy_above_that_mixture_meV_per_atom": -25}, "notes_on_the_results": {"notes": ["The relaxed crystal is itself among the listed phases, one from Alexandria.", "No lower state came from starting with parallel spins.", "Its electrons could fill whole bands, but these overlap the next by at least 1.00 eV."]}, "run_times": {"relaxation_and_ground_state": ["The learned potential PET-MAD, first guess at the structure, which DFT may not use (6 atoms): 10 s on 4 vCPUs (AMD EPYC).", "Our DFT code, r²SCAN single point, 5 runs (6 atoms): from 4 s (80 k-points, spin-polarised) to 16 s (900 k-points) on 4 vCPUs, summing to 38 s.", "Our DFT code, r²SCAN relaxation, 2 runs (6 atoms): 13 s (900 k-points, 4 steps) and 17 s (7×7×7 k-mesh, 5 steps) on 4 vCPUs.", "Our DFT code, r²SCAN single point with band energies (6 atoms, 500 k-points, bands at 247 k-points): 21 s on 4 vCPUs (Intel Xeon 6975P-C).", "Our DFT code, r²SCAN single point with density of states (6 atoms, 243 k-points, 1,944-point k-mesh for the density of states): 8 s on 4 vCPUs (AMD EPYC 9R45).", "Our DFT code, r²SCAN+SOC single point with density of states (6 atoms, 243 k-points, 1,944-point k-mesh for the density of states): 3 s on one H100 GPU.", "Together these used 7.1 vCPU-minutes and 3 s of an H100."]}}